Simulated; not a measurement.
{"material": "amorphous C₅₅B₄₀H₅ at 2.944 g/cm³", "nominal_atomic_percent": {"B": 40.0, "C": 55.0, "H": 5.0}, "how_its_cells_were_made": "Learned potentials (NEPs) cooled 6 melts of about 103 atoms (starting temperature 4000 K) at 8.8 to 560 K/ps, at the stated density. Of several coolings of each, the amorphous one of lowest energy was annealed by the learned potential PET-MAD. The amorphous ones were 6 from NEP89. VASP, in r²SCAN+rVV10 without spin, then relaxed each glass's atoms at 0 K. Springs hindered gas molecules from forming while it was hot. The density is an input. So fast a quench leaves far more dangling bonds than a real film has, and the composition may really crystallise or unmix.", "cell": "Number 5 of 6. One cell's values scatter about the glass's.", "atoms_in_the_cell": {"B": 42, "C": 58, "H": 6}, "structure": {"method": "A learned potential's quench, last relaxed in r²SCAN+rVV10 by our DFT code.", "cubic_cell_side_angstrom": 8.673, "positions_angstrom": {"B": [[0.56, 7.48, 3.49], [6.75, 2.46, 2.44], [5.05, 5.65, 2.95], [6.36, 0.9, 1.27], [6.07, 5.92, 4.98], [2.26, 6.19, 1.67], [1.56, 2.12, 8.42], [4.12, 7.48, 8.27], [2.53, 0.37, 2.99], [8.66, 7.25, 0.52], [2.68, 7.64, 0.62], [5.62, 6.82, 7.61], [3.11, 2.04, 7.89], [1.21, 8.09, 8.63], [3.61, 7.53, 6.34], [4.76, 5.96, 0.15], [1.26, 4.69, 1.15], [8.55, 5.95, 3.14], [1.23, 7.63, 1.54], [4.91, 3.9, 3.73], [6.11, 7.21, 1.22], [0.31, 5.73, 8.52], [3.61, 2.98, 5.94], [4.71, 1.78, 8.3], [3.35, 3.93, 3.13], [5.63, 2.45, 7.17], [3.84, 8.57, 1.38], [2.98, 0.65, 4.8], [4.94, 8.2, 3.4], [1.96, 1.13, 6.99], [3.07, 6.22, 8.53], [3.8, 6.52, 4.01], [5.73, 4.27, 5.23], [7.6, 7.35, 3.81], [1.17, 6.2, 5.63], [2.84, 3.81, 1.5], [5.87, 0.72, 7.33], [4.56, 1.94, 2.17], [6.77, 2.24, 5.06], [0.48, 6.11, 1.6], [3.88, 4.48, 8.14], [6.67, 4.68, 0.91]], "C": [[0.94, 2.2, 1.5], [0.78, 3.3, 7.65], [0.8, 0.8, 8.19], [1.17, 7.69, 6.14], [2.47, 5.18, 7.58], [6.13, 4.93, 3.81], [3.72, 6.12, 5.63], [7.12, 6.95, 7.53], [2.38, 8.43, 6.29], [6.11, 8.53, 5.97], [6.69, 4.64, 7.94], [5.42, 2.46, 3.32], [8.41, 4.18, 5.52], [4.15, 3.08, 7.43], [5.36, 5.24, 7.5], [0.97, 3.33, 6.15], [7.43, 1.04, 2.42], [0.02, 1.0, 5.71], [5.61, 5.71, 1.46], [4.99, 5.4, 6.08], [8.05, 2.7, 7.94], [2.38, 2.29, 1.23], [1.3, 6.18, 4.0], [5.9, 0.21, 4.46], [0.76, 3.42, 3.4], [1.34, 4.53, 8.23], [7.33, 7.7, 6.25], [7.52, 3.81, 1.98], [8.51, 4.27, 4.07], [3.49, 8.18, 3.78], [8.36, 5.59, 6.02], [6.88, 3.32, 7.27], [3.21, 1.27, 1.93], [2.48, 5.31, 6.06], [5.32, 8.39, 1.83], [8.13, 1.22, 8.07], [7.37, 6.61, 5.24], [2.31, 3.87, 5.55], [7.44, 4.62, 3.24], [0.41, 3.56, 1.88], [6.98, 0.46, 8.48], [7.03, 3.54, 5.79], [7.22, 7.69, 0.17], [7.82, 5.64, 7.48], [5.38, 2.22, 0.91], [1.19, 1.86, 5.84], [4.1, 1.65, 5.31], [0.29, 1.18, 2.39], [0.46, 1.93, 3.7], [2.17, 3.35, 4.07], [2.51, 6.17, 3.24], [1.09, 8.62, 2.68], [8.62, 8.38, 6.15], [5.42, 1.63, 4.59], [7.97, 1.38, 4.54], [1.8, 1.8, 4.41], [7.26, 0.29, 3.78], [4.94, 8.04, 6.92]], "H": [[5.64, 3.26, 0.8], [7.85, 2.91, 0.31], [3.86, 4.11, 0.76], [4.33, 1.09, 6.19], [3.72, 0.97, 8.33], [6.83, 7.04, 2.95]]}}, "density": {"method": "It's an input.", "g_per_cm3": 2.94}, "pressure": {"method": "The static pressure at that density, in r²SCAN+rVV10 by our DFT code.", "known_error": "It was within 1.5 GPa of VASP's in 19 films. It depends on the quench, and isn't a prediction of a deposited film's stress.", "caution": "Some of these results are doubtful; see the notes after them.", "gpa": 22.1, "notes_on_the_results": {"caution": ["At this density the quenched network is strongly compressed, so the values below aren't those of a film that is free of stress."]}}, "thermal_conductivity": {"method": "Calculated by the harmonic theory of Allen and Feldman, in r²SCAN+rVV10 without spin, by our plane-wave PAW DFT code. That relaxed the cell's atoms again at its volume, to 0.003 eV/Å, and found its force constants by perturbation theory, at 500 eV and the k-point (¼, ¼, ¼). They were interpolated to 4×4×4 wavevectors. The long-ranged forces of the Born charges are left out in this cell, where the filled and empty levels at that k-point, which may be a defect's, lie within 0.5 eV, and the levels there are smeared by 0.05 eV. A mode's diffusivity sums its couplings to the others by the heat flux, and we gave that sum's delta function a Gaussian's standard deviation of 2.6 meV, which is four spacings of the lower half of the modes. The modes have Bose–Einstein statistics, and the structure is frozen at every temperature. Anharmonicity, the long free paths of sound waves, any electrons' heat and a film's interfaces are left out.", "known_error": "It failed its check, and can read far too low. For 17 films of silicon nitride, silicon and carbon at room temperature, it gave a median 0.7 of the measured value, and 0.4 to 1.0 for eight in ten. It told them apart no better than one constant does. Hydrogenated silicon came out at a third of the measured value, and a bulk diamond-like carbon at under a tenth. Three carbon films read 0.8 to 1.5 at room temperature, and 0.4 to 0.9 at 100 K.", "cautions": ["Some of these results are doubtful; see the notes after them."], "at_300_k_w_per_m_k": 1.97, "along_x_y_and_z_at_300_k_w_per_m_k": [2.22, 1.93, 1.74], "by_temperature_w_per_m_k": {"100 K": 0.432, "150 K": 0.842, "200 K": 1.26, "250 K": 1.64, "300 K": 1.97, "400 K": 2.44, "500 K": 2.74, "600 K": 2.94}, "notes_on_the_results": {"cautions": ["In this cell, halving or doubling the Gaussian changes the value at 100 K by 28%."]}}, "run_times": ["r²SCAN+rVV10 relaxation, perturbation theory and Allen–Feldman sums in our DFT code (106 atoms): 245 s on 16 vCPUs (AMD EPYC)."]}